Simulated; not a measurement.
{"formula": "Ba2CaTeO6", "space_group": "Fm-3m", "property": "orbital make-up of the electronic states", "method": {"name": "r²SCAN, with Löwdin's projections of the states", "program": "our DFT code", "known_error": "In our tests on 61 crystals, our DFT code and VASP agreed within 0.05 eV on a centre and 1 point on a share nine times in ten, but another choice of orbitals often changes a share by 10 to 60% of itself, and typically moves a centre by 0.1 eV, or by 0.3 for an early metal's d and 0.7 for a metal's p."}, "notes": ["Our DFT code projects the states on free atoms' orbitals, made orthogonal by Löwdin's method, and our own script averages over energy, so counts and shares are approximate.", "A shell's centre is the mean energy of the middle 80% of its filled states, over all its element's atoms, and its marks are the means around their 10% and 90% points. Its count includes its share of the bonds, so a formally empty shell has one too.", "What a shell has below the lowest energy that is counted, as in the 2s bands of N, O and F, is left out, so its count can be short.", "Energies are from the valence-band top, and states are counted down to −12 eV, or −17 for Ba 5p and Te 5s. A shell may have gaps between its marks, so its centre is a mean and needn't be a level. Weight in a distant band can pull a mark far out, and the centre too.", "The shares of the highest filled and the lowest empty state are means over any states that are degenerate with them. Those within 0.3 eV can differ, since a flatter band nearby can outweigh that state.", "The rest of the states lies in shells that aren't named, such as most elements' outer s, or in no orbital, as between the atoms. At the lowest empty state it is so large that the named shells are a poor description. Most metals' empty p shells aren't projected on, so their neighbours' counts and shares take in part of that weight.", "The empty d shells of Ba and Ca are projected on for the shares, and not for the counts.", "The d shells of Ba and Ca are wide enough to take in part of the neighbours' states, so their weight in the filled states can be too high.", "These states are calculated without spin–orbit coupling, which would split Ba 5p and Te 5p.", "The remaining notes are on the crystal's structure and ground state.", "The gap in r²SCAN is typically 20 to 30% too narrow, by our tests."], "structure": {"cell": {"a": 8.41}, "sites": [["Ba", "8c", 0.25, 0.25, 0.25], ["Ca", "4a", 0, 0, 0], ["Te", "4b", 0.5, 0.5, 0.5], ["O", "24e", 0.2705, 0, 0]], "relaxed_in": "r²SCAN", "starting_structure": "a calculated one from the Materials Project"}, "values": {"filled_shells": {"Ba 5p": {"electrons_per_atom": 5.9, "centre_eV": -10.65, "lower_mark_eV": -10.8, "upper_mark_eV": -10.2}, "Te 5s": {"electrons_per_atom": 0.6, "centre_eV": -8.61, "lower_mark_eV": -9.3, "upper_mark_eV": -8.5}, "Te 5p": {"electrons_per_atom": 1.2, "centre_eV": -4.73, "lower_mark_eV": -5.1, "upper_mark_eV": -4.5}, "O 2p": {"electrons_per_atom": 5.2, "centre_eV": -1.79, "lower_mark_eV": -4.9, "upper_mark_eV": -0.4}}, "shares_within_0.3_eV_of_the_valence_band_top_percent": {"O 2p": 97, "Ba 5d": 2, "the rest": 1}, "shares_within_0.3_eV_of_the_conduction_band_bottom_percent": {"O 2p": 35, "Te 5s": 26, "the rest": 39}, "shares_of_the_highest_filled_state_percent": {"O 2p": 99, "the rest": 1}, "shares_of_the_lowest_empty_state_percent": {"O 2p": 32, "Te 5s": 25, "the rest": 44}}, "ground_state": {"method": "r²SCAN", "program": "our DFT code", "energy_above_hull_meV_per_atom": 0, "magnetic_order": "none"}, "notes_on_the_results": {"notes": ["The highest energy at which Ba 5p holds most of the states is −10.44 eV, and the next band begins 1.40 eV above that."]}, "run_times": {"this_property": ["Our DFT code, r²SCAN single point with density of states, 2 runs (10 atoms, 5×5×5 k-mesh, 12×12×12 k-mesh for the density of states): 4 to 6 s each on 16 vCPUs (AMD EPYC).", "Of these, the runs added for the analysis of the shells used 96 vCPU-seconds.", "Of these, the runs added for the analysis of the band edges used 64 vCPU-seconds."]}}